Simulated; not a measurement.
{"material": "amorphous SiO₂/largely crystalline HfO₂ with an oxide layer of 75% Al and 25% Te", "family": "dipole layers between amorphous silica and largely crystalline hafnia", "design": {"dopant": "Al", "codopant": "Te", "share": 25}, "added_cations_1e14_per_cm2": {"Al": 5.44, "Te": 1.81}, "method": "Learned potentials made this structure. NEP89 quenched the two films, and PET-MAD relaxed them, and then, with every mass set to 25 u, melted the middle of the stack at 5000 K, held it at 3200 K for 4.5 ps, cooled it to 1400 K in 9 ps and then to 100 K, and relaxed it. r²SCAN at 500 eV (PAW, Γ point, dipole correction) then relaxed it for up to 12 steps, towards 0.12 eV/Å. Atoms tagged 0 stayed where the potentials put them, and those tagged 2 moved as one body. The undoped stacks' and crystalline oxides' values were calculated beforehand in the DFT code, with the same PAW files. A threshold shift is the vacuum step of a blank, which is the same stack with a layer of HfO₂, less this stack's.", "check_against_measurements": "This method missed its check: for six elements, differences between mean shifts were 0.32 V off, where 0.25 was allowed and predicting no change gives 0.44. That supports a large change's direction, and not its size. The other quantities are unchecked. Measured with Al alone, in other stacks: +40 mV for each 10¹⁴/cm² (Suarez-Segovia et al., IEEE Electron Device Letters), and +0.12 V for 0.56 nm of its oxide (Zheng et al., IEEE Transactions on Electron Devices, 2022). No measured shift was compared for Te.", "limits": "There is no silicon channel, gate metal or fixed charge, and the layer was put at the interface by hand. The potentials have no explicit long-range electrostatics. PET-MAD's energies favour large dipoles more than r²SCAN's do, so it probably exaggerates differences between layers. The slab's free faces can set its gap. The melt's height is fixed by an assumed volume for each oxide, which the added thickness mostly repeats.", "note": "This is one small glass. Its step scatters from glass to glass by 0.6 to 1.2 V, depending on the layer, so only the mean of many is a prediction. A state's shares are as the DFT code divides it among the atoms, and another division would give other shares.", "zero_of_the_shifts": "The blank only adds HfO₂ to HfO₂, which should shift nothing, yet its vacuum step lies 0.26 ± 0.05 V from that of the stack with no layer, for an unknown cause. So the zero of these shifts is unsure by about that much, and those from the blank were mostly more negative than the measured ones. This layer's mean shift is negative from the blank and positive from the stack with no layer, so the calculation doesn't show which way it moves a threshold.", "threshold_shift_of_all_cells_V": {"mean": -0.056, "standard_error": 0.079, "cells": 127, "mean_from_the_stack_with_no_layer": 0.21}, "r2SCAN": {"vacuum_step_hafnia_less_silica_eV": -2.132, "slab_gap_eV": 3.384, "highest_filled_state_shares": {"O": 0.94, "Si": 0.01, "Hf": 0.02, "Te": 0.0, "Al": 0.02}, "lowest_empty_state_shares": {"O": 0.44, "Si": 0.0, "Hf": 0.1, "Te": 0.44, "Al": 0.02}, "threshold_shift_V": 1.398, "largest_force_left_eV_per_angstrom": 0.107, "dopants": {"Al": {"effective_coordination_number": 3.79, "oxygen_bond_angstrom": 1.756, "share_of_its_oxygens_on_Si": 0.37, "share_of_its_oxygens_on_Hf": 0.58}, "Te": {"effective_coordination_number": 2.96, "oxygen_bond_angstrom": 1.885, "share_of_its_oxygens_on_Si": 0.0, "share_of_its_oxygens_on_Hf": 0.83}}, "Si_O_Si_bridges": 44, "oxygens_on_one_Si": 8, "O_O_bonds": 0}, "structure_from_the_learned_potentials": {"cell_angstrom": [10.5, 10.5, 29.0], "elements": "O O Si O O O O O O O Si O O O Si Si O O Si Si O O Si Si O O Si O Si Si O Si Si Si Si Si O Si Si O Si O Si O O O O O Si O O O O O O Si O O O O O O O Si O O Si O O O O O O Hf Hf Hf O O O Hf O O O O O Hf O O O Hf Hf Hf O O O Hf O O O O O Hf O O O O O O O Hf O O O O Hf O Hf O O Hf Hf O O O Hf O O O O O Hf O Hf Hf Hf Hf O Hf O O O Hf O Hf O Te O O Al Al O Al Al Te O O O O Al O O O O O Al", "tags": "101000101101001011110110100000111000111111111010111100001000001000010111221122212111221111121222212112122121221211111212211122222221111211122221111111111111111111111", "positions_angstrom": [[8.535, 8.63, 10.117], [10.096, 2.97, 6.133], [1.126, 9.919, 11.327], [10.276, 7.886, 8.256], [8.275, 9.634, 7.613], [0.673, 5.413, 7.374], [8.175, 4.948, 10.467], [6.567, 9.819, 5.468], [1.043, 6.3, 9.829], [1.504, 0.798, 12.088], [7.968, 6.648, 6.482], [5.03, 3.618, 13.447], [10.433, 0.871, 7.677], [6.603, 4.826, 8.474], [4.807, 8.592, 13.648], [10.237, 1.318, 6.123], [2.664, 1.988, 14.265], [6.71, 3.792, 15.576], [6.678, 0.418, 12.86], [2.102, 5.423, 10.69], [8.426, 7.992, 5.626], [3.557, 2.53, 11.276], [4.977, 2.886, 12.004], [3.906, 7.888, 8.032], [3.298, 6.416, 11.143], [9.047, 0.356, 5.498], [1.273, 0.52, 8.508], [5.052, 3.951, 6.652], [8.095, 9.594, 6.0], [8.754, 8.41, 8.564], [5.607, 4.0, 10.957], [3.594, 8.01, 11.042], [3.116, 2.762, 9.732], [2.573, 0.771, 5.968], [4.541, 2.48, 7.103], [5.128, 10.182, 6.133], [2.267, 8.802, 11.531], [1.34, 1.42, 13.592], [8.728, 8.923, 11.692], [8.476, 7.706, 12.686], [6.815, 4.164, 9.927], [4.789, 8.411, 12.021], [0.077, 3.979, 12.517], [2.663, 4.311, 9.654], [9.615, 5.011, 13.268], [2.347, 10.496, 7.404], [5.671, 1.403, 12.063], [4.578, 6.407, 7.883], [9.013, 3.587, 10.018], [10.042, 3.21, 11.174], [4.897, 7.12, 14.3], [7.626, 2.712, 9.84], [7.896, 7.128, 8.051], [5.435, 1.147, 6.815], [3.135, 2.264, 6.307], [9.962, 4.317, 7.095], [7.76, 10.202, 11.925], [4.354, 2.448, 8.709], [2.32, 7.533, 7.793], [6.473, 6.124, 6.125], [8.878, 5.3, 6.372], [1.109, 0.936, 5.288], [4.036, 8.442, 9.541], [0.96, 6.769, 8.268], [9.624, 3.639, 8.542], [4.681, 8.892, 7.018], [5.628, 5.337, 7.275], [1.882, 1.846, 9.236], [3.78, 10.468, 5.209], [10.258, 9.389, 11.963], [0.341, 2.726, 13.549], [0.93, 10.042, 9.722], [5.778, 5.706, 21.78], [7.033, 2.204, 23.362], [0.012, 2.264, 19.506], [6.775, 2.554, 19.808], [8.501, 5.709, 21.967], [5.779, 2.205, 21.78], [5.741, 0.456, 23.737], [0.339, 7.183, 16.966], [5.739, 7.461, 23.736], [4.246, 0.382, 20.19], [4.793, 9.786, 17.735], [0.628, 8.808, 18.41], [0.486, 3.957, 23.728], [9.617, 7.457, 22.255], [1.813, 0.98, 19.352], [9.324, 7.561, 20.245], [4.929, 1.596, 15.711], [7.502, 6.763, 16.613], [5.348, 9.268, 19.539], [7.035, 9.203, 23.362], [5.647, 5.856, 16.926], [3.253, 2.208, 21.976], [5.782, 9.202, 21.778], [9.616, 3.957, 22.254], [0.487, 0.456, 23.729], [0.361, 5.983, 18.731], [8.503, 9.206, 21.968], [8.758, 5.017, 17.35], [7.113, 8.695, 16.245], [4.365, 7.46, 22.266], [2.162, 7.629, 20.232], [8.183, 7.455, 23.785], [2.928, 3.957, 23.788], [9.516, 6.955, 15.415], [5.74, 3.959, 23.737], [4.517, 3.874, 20.103], [8.18, 3.957, 23.78], [1.778, 9.206, 23.362], [8.471, 1.987, 19.179], [0.486, 7.457, 23.729], [9.022, 7.55, 17.792], [7.437, 1.397, 13.911], [1.848, 5.711, 19.944], [0.862, 0.174, 14.547], [3.365, 2.293, 19.267], [0.529, 5.701, 21.772], [7.283, 6.113, 14.677], [1.779, 5.705, 23.361], [7.035, 5.707, 23.362], [1.807, 3.569, 19.708], [5.439, 1.968, 18.445], [9.673, 4.06, 20.192], [9.616, 0.458, 22.256], [3.251, 9.209, 21.976], [2.927, 0.458, 23.791], [3.252, 5.708, 21.975], [0.526, 2.205, 21.774], [8.182, 0.456, 23.783], [4.367, 0.458, 22.267], [7.176, 9.878, 19.342], [5.434, 5.198, 14.836], [5.353, 5.694, 19.015], [8.791, 5.798, 19.365], [4.368, 3.959, 22.265], [7.155, 0.926, 16.429], [1.498, 9.504, 19.948], [4.749, 7.381, 20.022], [0.528, 9.202, 21.774], [8.499, 2.206, 21.968], [1.78, 2.206, 23.36], [2.925, 7.457, 23.789], [8.997, 9.245, 18.995], [10.051, 0.179, 20.111], [8.282, 10.046, 15.649], [1.006, 5.08, 16.405], [3.214, 5.578, 18.357], [1.994, 9.41, 14.884], [3.565, 2.655, 15.527], [1.421, 4.764, 12.008], [6.538, 2.178, 15.165], [5.505, 0.734, 17.155], [9.891, 3.945, 16.254], [2.976, 2.818, 17.297], [6.02, 9.728, 13.801], [9.332, 10.149, 17.175], [3.625, 4.451, 15.56], [8.798, 6.449, 13.828], [7.025, 6.816, 18.784], [0.037, 2.742, 17.508], [3.496, 9.393, 14.141], [7.03, 4.468, 19.525], [1.636, 8.131, 15.909], [2.661, 4.589, 17.02]]}, "structure_after_r2SCAN": {"cell_angstrom": [10.5, 10.5, 29.0], "elements": "O O Si O O O O O O O Si O O O Si Si O O Si Si O O Si Si O O Si O Si Si O Si Si Si Si Si O Si Si O Si O Si O O O O O Si O O O O O O Si O O O O O O O Si O O Si O O O O O O Hf Hf Hf O O O Hf O O O O O Hf O O O Hf Hf Hf O O O Hf O O O O O Hf O O O O O O O Hf O O O O Hf O Hf O O Hf Hf O O O Hf O O O O O Hf O Hf Hf Hf Hf O Hf O O O Hf O Hf O Te O O Al Al O Al Al Te O O O O Al O O O O O Al", "tags": "101000101101001011110110100000111000111111111010111100001000001000010111221122212111221111121222212112122121221211111212211122222221111211122221111111111111111111111", "positions_angstrom": [[8.554, 8.609, 10.112], [10.096, 2.97, 6.133], [1.202, 9.893, 11.307], [10.276, 7.886, 8.256], [8.275, 9.634, 7.613], [0.673, 5.413, 7.374], [8.188, 4.986, 10.459], [6.567, 9.819, 5.468], [1.064, 6.296, 9.833], [1.506, 0.81, 12.036], [7.968, 6.648, 6.482], [5.272, 3.319, 13.492], [10.433, 0.871, 7.677], [6.603, 4.826, 8.474], [4.988, 8.654, 13.577], [10.237, 1.318, 6.123], [2.726, 2.114, 14.129], [6.764, 3.844, 15.572], [6.826, 0.46, 12.698], [2.142, 5.429, 10.677], [8.426, 7.992, 5.626], [3.605, 2.522, 11.277], [5.07, 2.787, 11.945], [3.906, 7.888, 8.032], [3.339, 6.423, 11.127], [9.047, 0.356, 5.498], [1.273, 0.52, 8.508], [5.052, 3.951, 6.652], [8.095, 9.594, 6.0], [8.754, 8.41, 8.564], [5.647, 4.014, 11.002], [3.674, 8.01, 11.031], [3.126, 2.749, 9.736], [2.573, 0.771, 5.968], [4.541, 2.48, 7.103], [5.128, 10.182, 6.133], [2.393, 8.845, 11.554], [1.412, 1.452, 13.532], [8.832, 8.913, 11.662], [8.479, 7.72, 12.646], [6.831, 4.193, 9.935], [4.914, 8.368, 11.971], [0.145, 3.995, 12.506], [2.693, 4.304, 9.655], [9.736, 5.06, 13.285], [2.347, 10.496, 7.404], [5.76, 1.311, 11.824], [4.578, 6.407, 7.883], [9.026, 3.624, 10.02], [10.07, 3.267, 11.166], [5.119, 7.224, 14.298], [7.642, 2.744, 9.866], [7.896, 7.128, 8.051], [5.435, 1.147, 6.815], [3.135, 2.264, 6.307], [9.962, 4.317, 7.095], [7.997, 10.281, 11.864], [4.354, 2.448, 8.709], [2.32, 7.533, 7.793], [6.473, 6.124, 6.125], [8.878, 5.3, 6.372], [1.109, 0.936, 5.288], [4.067, 8.453, 9.529], [0.96, 6.769, 8.268], [9.624, 3.639, 8.542], [4.681, 8.892, 7.018], [5.628, 5.337, 7.275], [1.883, 1.84, 9.253], [3.78, 10.468, 5.209], [10.386, 9.254, 11.952], [0.358, 2.72, 13.523], [0.972, 10.01, 9.71], [5.935, 5.897, 21.669], [7.19, 2.395, 23.251], [0.157, 2.447, 19.395], [6.926, 2.723, 19.679], [8.658, 5.899, 21.856], [5.936, 2.396, 21.669], [5.898, 0.646, 23.626], [0.478, 7.336, 16.872], [5.896, 7.652, 23.625], [4.404, 0.568, 20.089], [4.948, 9.972, 17.634], [0.748, 9.003, 18.297], [0.643, 4.148, 23.617], [9.774, 7.648, 22.144], [1.966, 1.162, 19.22], [9.46, 7.757, 20.142], [4.942, 1.68, 15.605], [7.65, 6.977, 16.536], [5.498, 9.457, 19.426], [7.192, 9.394, 23.251], [5.781, 6.002, 16.853], [3.41, 2.398, 21.865], [5.938, 9.392, 21.667], [9.772, 4.147, 22.143], [0.644, 0.647, 23.618], [0.506, 6.165, 18.647], [8.66, 9.396, 21.857], [8.904, 5.207, 17.267], [7.255, 8.879, 16.119], [4.522, 7.65, 22.155], [2.322, 7.823, 20.1], [8.339, 7.646, 23.674], [3.084, 4.148, 23.677], [9.663, 7.128, 15.326], [5.896, 4.15, 23.626], [4.649, 4.076, 19.998], [8.337, 4.148, 23.669], [1.935, 9.396, 23.251], [8.619, 2.175, 19.06], [0.642, 7.647, 23.618], [9.168, 7.738, 17.7], [7.484, 1.529, 13.714], [2.006, 5.897, 19.832], [1.038, 0.206, 14.526], [3.504, 2.472, 19.147], [0.686, 5.892, 21.661], [7.465, 6.139, 14.682], [1.936, 5.895, 23.249], [7.191, 5.898, 23.25], [1.957, 3.75, 19.608], [5.57, 2.148, 18.328], [9.824, 4.239, 20.086], [9.773, 0.648, 22.145], [3.408, 9.4, 21.865], [3.084, 0.648, 23.68], [3.408, 5.899, 21.863], [0.683, 2.395, 21.663], [8.339, 0.646, 23.672], [4.524, 0.648, 22.156], [7.317, 10.088, 19.256], [5.592, 5.312, 14.907], [5.492, 5.858, 18.94], [8.935, 5.986, 19.28], [4.524, 4.15, 22.154], [7.226, 1.111, 16.212], [1.641, 9.691, 19.817], [4.904, 7.558, 19.923], [0.685, 9.393, 21.663], [8.656, 2.397, 21.857], [1.937, 2.397, 23.249], [3.082, 7.648, 23.678], [9.137, 9.45, 18.874], [10.197, 0.369, 20.004], [8.376, 10.27, 15.528], [1.1, 5.226, 16.304], [3.346, 5.734, 18.228], [2.205, 9.479, 14.836], [3.616, 2.767, 15.406], [1.505, 4.751, 12.009], [6.41, 2.378, 14.791], [5.646, 0.926, 17.021], [9.978, 4.103, 16.167], [3.072, 2.983, 17.187], [6.2, 9.779, 13.66], [9.402, 10.362, 17.067], [3.71, 4.568, 15.412], [8.929, 6.524, 13.789], [7.166, 6.983, 18.678], [0.169, 2.931, 17.411], [3.694, 9.475, 14.081], [7.177, 4.64, 19.437], [1.864, 8.222, 15.888], [2.767, 4.747, 16.894]]}, "run_times": ["melt and quench of 2 cells with the learned potential PET-MAD, 64 runs (165 atoms): 1,908 to 4,987 s each on 4 vCPUs (AMD EPYC, Intel Xeon).", "r²SCAN relaxation, 128 runs (165 atoms): 108 to 736 s each on 16 vCPUs (AMD EPYC, Intel Xeon).", "HSE06 single point, 4 runs (165 atoms): 373 to 729 s each on 16 vCPUs (AMD EPYC, Intel Xeon)."]}